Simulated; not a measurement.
{"formula": "RbInH2", "space_group": "Pnma", "property": "spin–orbit splittings at the band edges", "method": {"name": "r²SCAN with spin–orbit coupling", "program": "dft", "known_error": "In our tests on 11 semiconductors with no atom heavier than tellurium, r²SCAN's split-off energies were typically 5% under the measured ones (in Carrier and Wei, arXiv:cond-mat/0403409), while its gaps are usually too narrow, and its spin splittings have had only one test against measurement (Sakano et al., arXiv:1205.3005)."}, "notes": ["The bands, and so the gap, were made self-consistent with spin–orbit coupling, with no atom moved.", "The crystal has an inversion, which with time reversal keeps every level twofold, so no band's spins are split.", "Coordinates of k are in the reciprocal axes of the conventional cell.", "The remaining notes are on the crystal's structure and ground state.", "The gap in r²SCAN is typically 20 to 30% too narrow, by our tests."], "caution": "The crystal's structure or ground state is in some doubt; see the notes after the results.", "structure": {"cell": {"a": 8.303, "b": 5.101, "c": 8.463}, "sites": [["Rb", "4c", 0.1253, 0.25, 0.1358], ["In", "4c", 0.0593, 0.25, 0.551], ["H", "4c", 0.0838, 0.25, 0.7652], ["H", "4c", 0.274, 0.25, 0.4923]], "relaxed_in": "r²SCAN", "starting_structure": "a guess, made by putting other elements into another crystal's structure, and relaxing or resizing it with learned potentials"}, "values": {"r²SCAN_gap_without_the_coupling_eV": 1.7, "r²SCAN_gap_with_the_coupling_eV": 1.7, "valence_top_at": "Γ", "conduction_bottom_at": "near k = (0.17, 0, 0.33)", "valence_spin_splitting_meV": 0, "valence_spin_splitting_coefficient_α_eV_Å": 0, "conduction_spin_splitting_meV": 0, "conduction_spin_splitting_coefficient_α_eV_Å": 0}, "ground_state": {"method": "r²SCAN", "program": "dft", "energy_above_hull_meV_per_atom": 12, "magnetic_order": "none"}, "notes_on_the_results": {"notes": ["Without the coupling, neither edge is a threefold level that lies clear of the other bands, so no split-off energy is given.", "The remaining notes are on the crystal's structure and ground state.", "The crystal's relaxation moved far from the starting structure.", "The crystal lies 12 meV per atom above another structure of this formula, one from OQMD in space group Cmcm."]}, "run_times": {"this_property": ["r²SCAN+SOC single point with band energies (16 atoms, 24 k-points, with a search for the band edges over many further k-points): 11 s on 16 vCPUs (Intel Xeon)."]}}